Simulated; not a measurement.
{"formula": "NaCaAlSi2O7", "space_group": "P2_1", "property": "relaxed structure and formation energy", "method": {"name": "r²SCAN", "program": "dft", "known_error": "On oxides and halides in our tests, it missed measured formation enthalpies by 0.07 eV per atom and volumes by 1% on average. Its competing phases and elements may have used any of our builds. Put on one zero, their energies agreed within 0.13 meV per atom in nine of ten, but about one magnetic run in fifty ended in another state."}, "notes": ["A learned potential took the relaxation's first steps, and DFT finished it. No distortion of lower symmetry was looked for, except any that an order of spins or orbitals brings, so the crystal may be unstable against one.", "The hull is built from a list of measured and predicted phases of these elements, in the same method. Most of those were relaxed by a learned potential and then loosely by DFT, which in a few left the potential's cell as it was.", "A label such as Si1 counts that element's sites, in the structure's order.", "The relaxed crystal is itself among the listed phases, one from the Materials Project.", "The gap in r²SCAN is typically 20 to 30% too narrow, by our tests."], "values": {"formation_energy_eV_per_atom": -3.101, "energy_above_hull_meV_per_atom": 1, "cohesive_energy_eV_per_atom": 6.1, "band_gap_eV": 5.43, "gap_is_direct": false, "least_direct_gap_eV": 5.68, "density_g_per_cm3": 2.92, "volume_Å3_per_atom": 12.23, "magnetic_order": "none", "dimensions_of_bonding": 3, "is_polar": true, "nearest_neighbours_Å": {"Si–O": 1.59, "Al–O": 1.74, "Ca–O": 2.37, "Na–O": 2.41}, "neighbours": {"Na": "8 O at 2.41 to 2.96 Å", "Ca": "8 O at 2.37 to 2.71 Å [distorted CaO₈ square antiprism]", "Al": "4 O at 1.74 to 1.77 Å [AlO₄ tetrahedron, angles 104 to 114°]", "Si1 and Si2": "4 O at 1.59 to 1.67 Å [SiO₄ tetrahedron, angles 101 to 117°]", "O1": "1 Si at 1.59 Å, 2 Ca at 2.41 and 2.54 Å and 1 Na at 2.89 Å", "O2": "1 Si at 1.59 Å, 1 Ca at 2.37 Å and 2 Na at 2.45 and 2.62 Å", "O3": "1 Si at 1.65 Å, 1 Al at 1.77 Å (Si–O–Al 116°) and 2 Ca at 2.50 and 2.65 Å", "O4": "1 Si at 1.64 Å, 1 Al at 1.75 Å (Si–O–Al 121°), 1 Na at 2.41 Å and 1 Ca at 2.71 Å", "O5": "1 Si at 1.63 Å, 1 Al at 1.76 Å (Si–O–Al 120°), 1 Ca at 2.43 Å and 1 Na at 2.96 Å", "O6": "1 Si at 1.62 Å, 1 Al at 1.74 Å (Si–O–Al 126°) and 2 Na at 2.47 and 2.87 Å", "O7": "2 Si at 1.65 and 1.67 Å (135° apart), 1 Na at 2.43 Å and 1 Ca at 2.47 Å"}, "shortest_distances_of_other_pairs_Å": {"Al–Si": 2.9, "Na–Si": 3.02, "Si–Si": 3.07, "Ca–Si": 3.11, "Na–Ca": 3.51, "Na–Al": 3.68, "Ca–Al": 3.77, "Na–Na": 3.96}, "lowest_mixture_of_other_formulas": [{"formula": "NaAlSiO4", "space_group": "Pca2_1", "share_of_atoms": 0.583, "formation_energy_eV_per_atom": -2.976, "structure_is_from": "the Materials Project"}, {"formula": "CaSiO3", "space_group": "P-1", "share_of_atoms": 0.417, "formation_energy_eV_per_atom": -3.277, "structure_is_from": "the Materials Project"}], "energy_above_that_mixture_meV_per_atom": 1}, "measured": ["Measured on CaNaAlSi2O7 (melilite, P-421m): density 2.912 g/cm³ (X-ray)."], "structure": {"cell": {"a": 5.047, "b": 7.615, "c": 7.637, "beta": 91.11}, "sites": [["Na", "2a", 0.0113, 0, 0.4289], ["Ca", "2a", 0.0111, 0.3161, 0.0951], ["Al", "2a", 0.4993, 0.1609, 0.7546], ["Si", "2a", 0.4572, 0.8024, 0.6104], ["Si", "2a", 0.4473, 0.518, 0.8944], ["O", "2a", 0.2392, 0.0188, 0.0854], ["O", "2a", 0.2292, 0.3072, 0.3723], ["O", "2a", 0.2929, 0.5847, 0.0715], ["O", "2a", 0.3112, 0.982, 0.6785], ["O", "2a", 0.3105, 0.3286, 0.8505], ["O", "2a", 0.3316, 0.7558, 0.4186], ["O", "2a", 0.3279, 0.6521, 0.7427]], "relaxed_in": "r²SCAN", "before_relaxation": {"source": "a calculated one from the Materials Project", "space_group": "P2_1", "cell": {"a": 5.113, "b": 7.71, "c": 7.723, "beta": 91.29}, "sites": [["Na", "2a", 0.0119, 0, 0.4204], ["Ca", "2a", 0.0191, 0.3224, 0.0992], ["Al", "2a", 0.4982, 0.1624, 0.7503], ["Si", "2a", 0.4525, 0.8058, 0.611], ["Si", "2a", 0.4531, 0.521, 0.8959], ["O", "2a", 0.2328, 0.0231, 0.087], ["O", "2a", 0.2345, 0.3115, 0.3734], ["O", "2a", 0.3011, 0.5802, 0.0754], ["O", "2a", 0.3053, 0.9866, 0.6733], ["O", "2a", 0.3172, 0.333, 0.8464], ["O", "2a", 0.3264, 0.753, 0.4214], ["O", "2a", 0.3282, 0.66, 0.7501]]}}, "notes_on_the_results": {"notes": ["Through its 8 O, Na shares a face with 1 Ca, edges with 2 Na, 2 Ca and 3 Si, and corners with 4 Al and 3 Si. Through its 8 O, Ca shares a face with 1 Na, edges with 2 Na, 2 Ca and 3 Si, and corners with 4 Al and 3 Si. Through its 4 O, Al shares corners with 4 Na, 4 Ca and 4 Si. Through its 4 O, Si1 shares edges with 2 Na and 1 Ca, and corners with 2 Na, 1 Ca, 2 Al and 1 Si (Si–O–Si 135°). Through its 4 O, Si2 shares edges with 1 Na and 2 Ca, and corners with 1 Na, 2 Ca, 2 Al and 1 Si (Si–O–Si 135°).", "The formation energy is relative to bcc Na, fcc Ca, fcc Al, diamond Si and O₂ molecules.", "Learned potentials relaxed some other structures of this formula and put them higher, and DFT didn't calculate them, so one may still be lower. The nearest are in space groups Cmm2 and P2_12_12_1, and are estimated to lie about 5 and 150 meV per atom higher.", "No moments survive from a start with parallel spins.", "The band gap is indirect, from the zone-boundary point k = (0.5, 0, 0) to Γ. The least direct gap lies at Γ. Here k is in the reciprocal axes of the conventional cell."]}, "run_times": {"relaxation_and_ground_state": ["The learned potential PET-MAD, first guess at the structure, which DFT may not use (24 atoms): 14 s on 4 vCPUs (Intel Xeon).", "r²SCAN single point, 2 runs (24 atoms): 23 s (45 k-points, spin-polarised) and 31 s (128 k-points) on 4 vCPUs (AMD EPYC 9R45).", "r²SCAN relaxation (24 atoms, 45 k-points, 5 steps): 38 s on 4 vCPUs (Intel Xeon).", "r²SCAN single point with band energies (24 atoms, 45 k-points, bands at 99 k-points): 4 s on one H100 GPU.", "r²SCAN single point with band energies (24 atoms, 45 k-points, bands at 10 k-points): 22 s on 4 vCPUs (Intel Xeon 6975P-C).", "Together these used 8.5 vCPU-minutes and 4 s of an H100."]}}